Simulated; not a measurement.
{"film": "amorphous In–Ga oxide (In:Ga = 2:1)", "defect": "one F in place of an O", "series": "F atoms in place of O in amorphous In–Ga oxide (In:Ga = 2:1), from site to site", "method": "Plane-wave PAW DFT in our DFT code, at the one k-point (¼, ¼, ¼) and at the film's own fixed lattice. r²SCAN found the structures, with the middle of a smooth cutoff at 330 eV in the searches and then at 540 eV. HSE06, DD-PBE0 and HISS are single points at those structures, at 510 eV. DD-PBE0 has 1/ε∞ = 0.259 of exact exchange, by the film's calculated ε∞, and HISS is a double range-separated hybrid. An even number of electrons was relaxed without spin, and then tested for a lower magnetic state in r²SCAN, but not in the hybrids. \"HSE06, relaxed\" is no single point, but has each structure converged again in HSE06. At each charge DFT relaxed starting structures about the site. Where a first round of those gave a form of the wanted sort, with an even number of electrons, a learned potential proposed more. The lowest form of that sort was taken, which needn't be the lowest in the cell. Where hops were searched, it then settled, step by step, into any lower minimum that it reaches with its charge kept, either over less than 0.2 eV or, if that minimum is no hop away, by a way no higher than its lowest hop. The film wasn't annealed about it. At +1 it's the ion F⁻ at the chosen O's site, or within 2.5 Å of it. At −1, r²SCAN searched for a form that traps two further electrons on metals, of which one lies within 4.2 Å of that site or of the ion. Where there is none, or the level (+1/−1) lies over the conduction edge, it's a shallow donor as far as this search shows, and any such trap is at most metastable. Its starts had the ion at or beside its site, so that form and level are for an ion that has had no time to diffuse away. Parting into a neutral vacancy and a distant ion is often lower, and is estimated apart, where both were calculated. That adds the vacancy's formation energy to that of the added ion that is its cell's lowest in r²SCAN, with no interaction or barrier. Charge 0 wasn't searched, since all three traps of one electron that we tested gave it to the band in a larger cell. A formation energy has the Fermi level at the same method's conduction edge, counts F from ½F₂ and O from ½O₂ at rest, and has Kumagai and Oba's correction for a charge's images. A level (q/q′) is the Fermi level at which those charges' lowest forms tie. Unless they say otherwise, levels are counted from the same method's conduction edge in the perfect cell, with its atoms at rest, so a positive one is in the band. The valence edge is that cell's highest filled level, and a level under it means that the holes would rather be in the band. Two charges' forms may lie at different places, and what is calculated from both then includes the energy of that move. The edges are from a 2×2×2 mesh through Γ. Electrons that spread over more than a quarter of the atoms are the band's, and give no value. Atoms' charges and spins, lengths and harmonic wavenumbers are r²SCAN's, the last with all but the defect's own atoms held. A free energy adds the ideal gases, those atoms' modes and an O₂'s spin states, less the chosen O's three modes for each O of the film that those atoms include or replace, and no other change in the film's vibrations or edges. To see whether the glass itself had relaxed, each of r²SCAN's forms was undone and relaxed, which can miss a gain. A form one hop away wasn't, and may include one. It's the end of a hop that was recorded, and others may end lower. In, Ga and Zn count as bonded to O, F or N within 2.65, 2.35 and 2.5 Å, and to Cl within 0.35 more. Two anions are bonded within 2.1 Å, or 2.3 with Cl. A metal's count of O leaves out an added O₂. Its bond to O is broken or made if it passes that length by 0.15 Å on both sides. Coordinates are in Å from the middle of the defect's anions, or from the O that has most of a lone hole, as are a form's distances to the chosen site and to other forms. The film's change leaves out any atom that is added or taken out, with its bonds.", "film's_making": "The film is modelled by 8 cubic, periodic and stoichiometric cells of 180 atoms, with no surface and no hydrogen of their own. A learned potential cooled each from a melt, at 10 K/ps from 1,900 to 700 K, at no pressure. r²SCAN relaxed the cells to zero pressure, though a cube keeps a shear stress of about 1 GPa, and aged them: it put a vacancy (neutral, and +2) or a proton at each O, or a hydride beside each metal atom, relaxed, undid that and relaxed again, and kept any form that was over 0.04 eV lower with no O–O or metal–metal bond. A wider search can still find lower ones. A sputtered or ALD film isn't made so, and its structure may differ.", "known_errors": "At 30 sites of ten such defects in three compositions, r²SCAN's search was repeated with up to twice the starts and other random shakes. Of their 55 forms, 51 kept their energy within 0.05 eV. The other four differed by 0.3 to 0.5 eV (20 to 35% of r²SCAN's mean gap), two each way, so a search can miss a lower form. The two that fell were among the five traps beside F or Cl, so the level (+1/−1) may well be too high, there by 0.15 eV. In cells four times as large, relaxed again in r²SCAN at the lower cutoff and with no new search, 55 formation energies moved by 0.13 eV, and 39 levels by 0.12 (root mean squares; both about 9% of that gap). Those of charged added O, of two holes and of two trapped electrons moved by up to 0.5. At the same structures, 16 r²SCAN levels differed in VASP by 0.04 eV, and 47 formation energies by 0.08 (root mean squares; 3 and 6% of that gap). From each method's conduction edge, 27 two-electron levels of added O, and of N, F or Cl in an O's place, lay on average 0.60 eV higher in r²SCAN than in the RPA with G₀W₀'s edge, and 0.42 higher in HSE06 (20 and 14% of G₀W₀'s gap). DD-PBE0's and HISS's differed from the RPA's by 2 and 4% of it (root mean squares).", "lab_check": "No energy or level of this defect in an amorphous film was compared with a measurement, so those and their trends with composition are unchecked. In crystals, the enthalpies of making ZnF₂ and GaF₃ from their metals' oxides and F₂, with O₂ given off, were compared with measured ones, at 298 K and with r²SCAN's harmonic modes. HSE06's were 2.5% off (0.05 eV for each F; a root mean square), within our bar of 0.2 eV, r²SCAN's and DD-PBE0's 3%, and HISS's 6%. In crystalline In₂O₃ and ZnO, r²SCAN's search found no form that traps further electrons. That agrees with measured films of In₂O₃ and (Mg,Zn)O, in which F is a shallow donor, though most of their F gives no carrier. HSE06's gap of amorphous InGaZnO₄ is 21% under measured ones, and DD-PBE0's and HISS's are 8 to 9% over.", "cell": {"atoms": "In48 Ga24 O108", "side_Å": 13.2, "film's_density_g/cm³": 6.44}, "site": "cell 5, site 160 (InGa2), an O that was chosen at random, apart from its cell's others", "that_O_in_the_perfect_film": {"its_metals_(and_how_many_O_each_has)": "Ga at 1.85 Å (5 O), Ga at 1.87 Å (5 O), In at 2.30 Å (6 O)", "Bader_charge_e": -1.31, "electron's_potential_energy_over_the_mean_at_O_eV": 0.1, "atoms_within_3.5_Å_of_it_xyz": "O 0.00 0.00 0.00; Ga -1.61 0.49 0.78; Ga 0.94 -1.62 0.04; In 0.80 1.00 -1.92; O 2.26 -0.52 -1.03; O -0.01 -2.67 -1.19; O -2.35 1.68 -0.51; O -2.82 -1.01 -0.36; O -0.64 -0.18 -2.96; O -0.08 -2.72 1.40; O -1.39 2.09 1.82; O -2.08 -0.59 2.24; O 1.93 2.39 -0.63; In -1.74 -1.75 -2.01; In 3.21 0.90 0.31"}, "cell's_gap_eV": {"r²SCAN": 1.41}, "calculated_static_permittivity_in_the_correction": 14.8, "charges": [{"charge": "+1", "starting_structures": "26", "it_is": "a fluoride ion", "its_anions": [{"atom": "F", "its_metals_(and_how_many_O_each_has)": "Ga at 1.94 Å (4 O), Ga at 1.95 Å (4 O)", "Bader_charge_e": -0.79}], "from_the_chosen_site_Å": 0.39, "film's_change": {"furthest_move": "O by 0.75 Å", "move_over_0.5_Å": "1 O", "bonds_broken": "1 In–O and 1 Ga–O", "bonds_made": "3 In–O"}, "atoms_within_3.5_Å_xyz": "F 0.00 0.00 0.00; Ga -1.78 0.61 0.46; Ga 1.01 -1.61 -0.40; O 2.13 -0.37 -1.45; O -0.03 -2.64 1.01; O -2.07 -0.49 1.93; O -2.75 -0.75 -0.70; In 0.93 1.23 -2.52; O -1.41 2.18 1.45; O -0.02 -2.49 -1.62; O -2.26 1.84 -0.92; O -0.61 -0.04 -3.22; O 1.92 2.46 -1.03; In 3.24 0.98 -0.12; In -1.79 -1.68 -2.37; O 2.97 -0.01 1.79", "its_own_atoms'_wavenumbers_cm⁻¹": [452, 258, 160], "formation_energy_eV": {"r²SCAN": -1.29}, "of_which_the_images'_correction_in_r²SCAN_eV": 0.08, "to_add_for_a_free_energy_eV": {"against": "1 bar of F₂ and 0.2 bar of O₂", "100 °C": -0.07, "250 °C": -0.09, "400 °C": -0.12}}, {"charge": "−1", "starting_structures": "41, of which 27 shared their charge with a band, or had no bond to hold it", "it_is": "a fluoride ion, with two electrons trapped near it", "its_anions": [{"atom": "F", "its_metals_(and_how_many_O_each_has)": "Ga at 1.87 Å (4 O), Ga at 2.14 Å (3 O)", "Bader_charge_e": -0.79}], "trapped_electrons": {"of_the_highest_filled_level": "Ga with 3 O has 20% (and gains 0.55 e), In with 5 O has 17% (and gains 0.51 e)", "closest_of_those_metals": "Ga–In at 2.77 Å, against 3.65 in the perfect film"}, "film's_change": {"furthest_move": "O by 0.94 Å", "move_over_0.5_Å": "4 O and 1 Ga", "bonds_broken": "2 In–O and 1 Ga–O", "bonds_made": "3 In–O"}, "atoms_within_3.5_Å_xyz": "F 0.00 0.00 0.00; Ga 0.80 -1.40 -0.95; Ga -1.43 1.24 -1.00; O -0.31 -2.60 0.27; O 1.97 -0.15 -1.98; O -1.70 2.32 0.56; O 2.73 0.27 1.09; O 0.21 -0.57 2.89; In -1.31 -1.93 2.06; O -0.10 -2.00 -2.41; O -2.79 -0.22 -1.51; Ga 1.71 0.64 2.64; O -2.87 -0.98 1.07; O 0.72 2.22 2.32; In 2.97 1.30 -0.76; O 2.24 -2.47 -0.48; In 0.43 1.45 -3.04", "its_own_atoms'_wavenumbers_cm⁻¹": [423, 234, 170], "trapped_electrons'_Kohn–Sham_level_from_the_conduction_edge_eV": {"r²SCAN": 0.03}, "formation_energy_eV": {"r²SCAN": 1.54}, "of_which_the_images'_correction_in_r²SCAN_eV": 0.09, "to_add_for_a_free_energy_eV": {"against": "1 bar of F₂ and 0.2 bar of O₂", "100 °C": -0.07}}], "between_the_charges'_forms_in_r²SCAN_Å": {"+1 and −1": 0.8}, "levels_from_the_conduction_edge_eV": {"(+1/−1)": {"r²SCAN": 1.41}}, "stablest_of_these_charges_at_the_conduction_edge,_before_any_hop": {"r²SCAN": "+1"}, "those_methods_agree_on_it": true, "notes": ["At charge −1, in r²SCAN, the highest filled level lies over the conduction edge or within 0.3 eV of it, so in a larger cell the band may take its electrons.", "In r²SCAN, HSE06, DD-PBE0, HISS and relaxed HSE06 it's a shallow donor here, unless the ion can leave its site behind, and this form at −1 is at most metastable.", "HSE06's relaxation of the perfect film moved an atom by 0.6 Å, so its formation energies may include a change of the film's own."], "note_on_the_runs": "A run of rough relaxations has up to four, with the time of all and the steps of the longest.", "run_times": ["rough r²SCAN relaxations of a search, in our DFT code, 28 runs (180 atoms): 135 to 4,504 s each on 4 vCPUs (AMD EPYC, Intel Xeon).", "relaxations with a learned potential, and not DFT (180 atoms): 7 s on one shared H100.", "r²SCAN relaxation and single point, in our DFT code, 5 runs (180 atoms): 265 to 561 s each on 8 vCPUs (AMD EPYC, Intel Xeon).", "single points in HSE06, DD-PBE0, HISS, with the search for lower states, in our DFT code, 2 runs (180 atoms): 42 to 55 s each on one H100.", "HSE06 relaxation and single point, in our DFT code, 2 runs (180 atoms): 28 s each on one H100.", "r²SCAN force constants by finite differences, in our DFT code, 3 runs (180 atoms): 171 to 347 s each on 8 vCPUs (AMD EPYC).", "the molecule F₂ in each method, with its modes, in our DFT code (2 atoms): 170 s on 8 vCPUs (AMD EPYC).", "the molecule O₂ in each method, in our DFT code (2 atoms): 82 s on one H200.", "rough r²SCAN relaxations of a search, in our DFT code (180 atoms): 73 s on 8 vCPUs (AMD EPYC).", "single points in HSE06, DD-PBE0, HISS, with the search for lower states, in our DFT code (180 atoms): 40 s on one H200.", "HSE06 relaxation and single point, in our DFT code (180 atoms): 22 s on one H200.", "single points in r²SCAN, HSE06, DD-PBE0, HISS, with the search for lower states, in our DFT code (180 atoms): 133 s on one H200.", "single points in HSE06, with the search for lower states, in our DFT code (180 atoms): 39 s on one H200."]}